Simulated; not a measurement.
{"formula": "NiCuAuZn", "space_group": "Pmmm", "property": "plasma frequency and Fermi velocity", "method": {"name": "r²SCAN", "program": "The DFT code and BoltzTraP2 26.3.1", "known_error": "In our tests on 28 metals, its plasma frequencies missed the measured ones by 13% in the median and were mostly too high, most of all in the magnets Fe and FeSn, at 1.7 and 2.6 times the measured."}, "notes": ["BoltzTraP2 interpolated the bands from 4069 irreducible k-points. The sums over the Fermi surface are at 300 K, without spin–orbit coupling. The plasma frequency is Drude's, unscreened. All electrons are taken to have one mean free path λ, which isn't calculated. Correlations that make electrons heavier are left out."], "structure": {"cell": {"a": 3.686, "b": 3.716, "c": 3.827}, "sites": [["Ni", "1a", 0, 0, 0], ["Cu", "1d", 0.5, 0, 0.5], ["Au", "1g", 0, 0.5, 0.5], ["Zn", "1f", 0.5, 0.5, 0]], "relaxed_in": "r²SCAN", "starting_structure": "a calculated one from the Alexandria database"}, "values": {"plasma_frequency_eV": 5.36, "rms_fermi_velocity_1e5_m_per_s": 7.75, "resistivity_times_mean_free_path_1e-16_ohm_m2": 14.1, "lowest_plasma_frequency_eV": 4.12, "highest_plasma_frequency_eV": 6.07, "resistivity_times_mean_free_path_along_best_axis_1e-16_ohm_m2": 10.9, "resistivity_times_mean_free_path_along_worst_axis_1e-16_ohm_m2": 21.7}, "ground_state": {"method": "r²SCAN", "program": "dft", "energy_above_hull_meV_per_atom": 15, "magnetic_order": "none"}, "notes_on_the_results": {"notes": ["The plasma frequency is 6.07 eV along a, 5.69 along b and 4.12 along c, with a root mean square of 5.36. On their own k-mesh, these sums have 0.24 states per eV and atom at the Fermi level.", "The resistivity times λ is 10.9 × 10⁻¹⁶ Ω m² along a, 13.2 along b and 21.7 along c, with a harmonic mean of 14.1."]}, "run_times": {"this_property": ["r²SCAN single point with band energies, 5 runs (4 atoms, 810 k-points): from 10 s (bands at 225 k-points) to 17 s (bands at 320 k-points) on 4 vCPUs (AMD EPYC), summing to 67 s.", "r²SCAN single point with band energies, 3 runs (4 atoms, 810 k-points): from 8 s (bands at 1,539 k-points) to 11 s (bands at 2,034 k-points) on 16 vCPUs (AMD EPYC), summing to 29 s.", "BoltzTraP2, band interpolation and Boltzmann transport, 3 runs (4 atoms, 4 bands): from 8 s (595 irreducible k-points) to 20 s (1,539 irreducible k-points) on 4 vCPUs (AMD EPYC), summing to 38 s.", "BoltzTraP2, band interpolation and Boltzmann transport (4 atoms, 4 bands, 4,069 irreducible k-points): 56 s on 32 vCPUs (AMD EPYC).", "Together these used 45 vCPU-minutes."]}}